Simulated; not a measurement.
{"formula": "CaY3Rh8", "space_group": "R3m", "property": "Bader charges", "method": {"name": "r²SCAN, with Bader's analysis of the density", "program": "our DFT code", "known_error": "In our tests on over 100 crystals, our DFT code's and VASP's mean charges of an element differed by 0.01 e in the median, and by about 0.3 e at most, in perchlorates, where our DFT code's match a calculation with all the electrons."}, "notes": ["A Bader charge is not an oxidation state: in a salt it's usually smaller, and in an alloy it also counts how the atoms share the space.", "Our own script averages the atoms' charges, and gives any maximum of the density on a bond between two like atoms of a non-metal or metalloid to those atoms.", "Electrons between the atoms, as in an electride, count as an atom's unless the density has a maximum there."], "values": {"mean_charges_e": {"Ca": 1.31, "Y": 1.68, "Rh": -0.79}, "mean_basin_volumes_Å3": {"Ca": 12.4, "Y": 14.7, "Rh": 19.3}}, "structure": {"cell": {"a": 5.302, "c": 25.973}, "sites": [["Ca", "3a", 0, 0, 0], ["Y", "3a", 0, 0, 0.1237], ["Y", "3a", 0, 0, 0.5011], ["Y", "3a", 0, 0, 0.6275], ["Rh", "3a", 0, 0, 0.3131], ["Rh", "3a", 0, 0, 0.8131], ["Rh", "9b", 0.166, 0.834, 0.3971], ["Rh", "9b", 0.1672, 0.8328, 0.8957]], "relaxed_in": "r²SCAN", "starting_structure": "a calculated one from the Alexandria database"}, "ground_state": {"method": "r²SCAN", "program": "our DFT code", "energy_above_hull_meV_per_atom": 0, "magnetic_order": "none"}, "run_times": {"this_property": ["Our DFT code, r²SCAN single point with Bader charges (12 atoms, 500 k-points): 51 s on 4 vCPUs (AMD EPYC)."]}}